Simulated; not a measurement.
{"material": "TiH₂ on AlN(10-10)", "family": "contacts to nitride semiconductors", "design": {"semiconductor": "AlN", "face": "(10-10)", "contact": "TiH2"}, "name": "TiH₂ on AlN(10-10)", "semiconductor": "AlN", "semiconductor_face": "(10-10)", "contact": "TiH2", "contact_structure": "relaxed from COD 2310984", "contact_space_group": "I4/mmm", "spin": "none, so any magnetic order is left out", "terminating_element": null, "segregated_element": null, "method": "Periodic cells of alternating semiconductor and contact, each with two interfaces and its own orientation of the contact, which takes the strain. The learned potential PET-MAD chose each cell's endings and arrangement. Our DFT code then relaxed all but the semiconductor's middle in r²SCAN (PAW, 480 eV). A barrier joins r²SCAN's Fermi level to the bulk's HSE06 band edges through the electrostatic potential in that middle, with spin–orbit coupling in the valence edge. It and the interface energy are means of the cell's two interfaces. The interface energy is against the bulk semiconductor and the strained contact, whose strain energy is the learned potential's, at the chemical potentials given, which are in the middle of any range that is left free, and against the pure element for any added atoms. That with no reservoir has each cell at the potentials that favour it least, of those that the two crystals allow. A relaxation has settled once its forces are under 0.12 eV/Å and the next step promises under 0.03 eV, or once they are under 0.35 eV/Å and two steps have gained under 0.03 eV.", "check_against_measurements": {"summary": "This method failed its comparison with measurements on such contacts. Against published electron barriers of 13 contacts on GaN and AlN, it was 1.16 eV off (root mean square), though studies of n-type and p-type layers differ by more than that among themselves. Within one study, the difference between two contacts was 1.00 eV off, which is worse than the 0.42 eV of predicting none. AlGaN₂, BN, most compounds and interface energies are unchecked. That comparison came before the search was made to favour stoichiometric faces, and a rerun of most of its cases was still worse than predicting none. The calculated gaps of GaN and AlN are 3.15 and 5.61 eV, against a measured 3.43 (Liu et al., MRS Proceedings) and 6.02 (Physical Review B 82, 075208, 2010). So these values are this method's, and aren't known to be a real contact's.", "properties": {}}, "notes": ["with one cell, the barrier is that of the arrangement found, and another search could give a different one", "every interface is clean and at 0 K; the search lets the outer 3 to 4 Å of each crystal mix, which for a reactive metal can take up most or all of the contact, as that may be only 11 Å thick", "the search is short and can miss the lowest arrangement, and the barriers have no image lowering or band bending", "the k-mesh is shifted to leave out the zone's centre, so states at a band's very edge aren't sampled; a negative barrier means that the Fermi level lies in the band, and its size is rough", "VASP supplied the band edges' small steps from the k-mesh to the true extrema, and the spin–orbit shift", "in choosing the cells, any more or less N than a stoichiometric face has was priced at whichever end of the semiconductor's range of chemical potentials favours it least"], "caution": "Some of these results are doubtful; see the notes after them.", "electron_barrier_eV": 2.4, "hole_barrier_eV": 3.21, "hse06_band_gap_eV": 5.61, "interface_energy_J_per_m2": 1.9, "interface_energy_with_no_reservoir_J_per_m2": 1.9, "values_are": "means over the cells", "cells_without_a_result": 0, "barrier_standard_error_eV": 0.27, "barrier_standard_error_is": "from the 0.27 eV by which such a contact's cells usually scatter", "chemical_potentials_against_the_elements_eV": {"Al": -1.63, "N": -1.63, "Ti": -0.82, "H": -0.41}, "cells": [{"contact_face": "(101)", "contact_strains_percent": [-2.8, -5.4], "area_angstrom2": 30.9, "formula": "H40Al36N36Ti20", "electron_barrier_eV": 2.4, "hole_barrier_eV": 3.21, "interface_energy_J_per_m2": 1.9, "rough_electron_barriers_at_the_semiconductors_upper_and_lower_faces_from_the_field_in_its_middle_eV": [2.29, 2.51], "k_mesh": [6, 6, 1], "largest_force_eV_per_angstrom": 0.079, "relaxation_settled": true, "thickest_mixed_layer_angstrom": 0.0, "contact_atoms": 60, "contact_atoms_over_3.6_angstrom_from_the_semiconductors": 36, "structure_from_the_learned_potential": {"lattice_angstrom": [[3.106, 4.974, 0.0], [-3.106, 4.974, 0.0], [0.018, 2.978, 37.758]], "species": ["H", "H", "H", "H", "H", "H", "H", "H", "Ti", "Ti", "Ti", "Ti", "H", "H", "H", "H", "N", "N", "Al", "Al", "N", "N", "Al", "Al", "N", "N", "Al", "Al", "N", "N", "Al", "Al", "Al", "N", "Al", "N", "Al", "N", "Al", "N", "Al", "N", "Al", "N", "Al", "N", "Al", "N", "Al", "N", "Al", "N", "Al", "N", "Al", "N", "Al", "N", "Al", "N", "Al", "N", "Al", "N", "Al", "N", "Al", "N", "Al", "N", "Al", "N", "Al", "Al", "N", "N", "Al", "Al", "N", "N", "N", "N", "Al", "Al", "Al", "Al", "N", "N", "H", "H", "H", "H", "Ti", "Ti", "Ti", "Ti", "H", "H", "H", "H", "H", "H", "H", "H", "Ti", "Ti", "Ti", "Ti", "H", "H", "H", "H", "H", "H", "H", "H", "Ti", "Ti", "Ti", "Ti", "H", "H", "H", "H", "H", "H", "H", "H", "Ti", "Ti", "Ti", "Ti"], "cartesian_positions_angstrom": [[1.55, 5.539, -15.519], [-1.556, 5.539, -15.519], [-0.004, 8.028, -15.447], [-0.004, 3.055, -15.447], [-0.0, 4.688, -14.311], [-0.0, 9.662, -14.31], [1.554, 7.304, -14.199], [-1.552, 7.304, -14.199], [1.553, 5.54, -13.672], [-1.553, 5.54, -13.672], [0.001, 3.04, -13.307], [0.001, 8.013, -13.307], [-1.554, 3.975, -12.828], [1.552, 3.975, -12.828], [0.0, 6.108, -12.735], [0.0, 1.135, -12.735], [-0.002, 3.095, -11.196], [-0.002, 8.068, -11.196], [-0.002, 4.945, -11.113], [-0.002, 9.918, -11.114], [1.551, 5.587, -10.317], [-1.555, 5.587, -10.317], [-1.554, 7.476, -10.322], [1.551, 7.476, -10.322], [1.552, 3.083, -8.533], [-1.554, 3.083, -8.533], [1.552, 4.973, -8.485], [-1.554, 4.973, -8.485], [-0.001, 5.572, -7.627], [-0.001, 0.599, -7.627], [-0.001, 2.497, -7.62], [-0.001, 7.471, -7.62], [0.0, 4.985, -5.814], [-0.0, 3.087, -5.84], [0.0, 0.011, -5.814], [-0.0, 8.061, -5.84], [-1.553, 2.501, -4.931], [1.553, 5.576, -4.931], [1.553, 2.501, -4.931], [-1.553, 5.576, -4.931], [1.553, 4.988, -3.138], [1.553, 3.089, -3.138], [-1.553, 4.988, -3.138], [-1.553, 3.089, -3.138], [0.0, 2.501, -2.242], [0.0, 0.602, -2.242], [0.0, 7.475, -2.242], [0.0, 5.576, -2.242], [0.0, 0.014, -0.448], [0.0, 8.062, -0.448], [0.0, 4.988, -0.448], [0.0, 3.089, -0.448], [1.553, 2.501, 0.448], [-1.553, 5.576, 0.448], [-1.553, 2.501, 0.448], [1.553, 5.576, 0.448], [-1.553, 4.988, 2.242], [-1.553, 3.089, 2.242], [1.553, 4.988, 2.242], [1.553, 3.089, 2.242], [0.0, 7.475, 3.138], [0.0, 5.576, 3.138], [0.0, 2.501, 3.138], [0.0, 0.602, 3.138], [0.0, 4.988, 4.931], [0.0, 3.089, 4.931], [0.0, 0.014, 4.931], [0.0, 8.062, 4.931], [-1.553, 2.498, 5.81], [1.553, 5.575, 5.843], [1.553, 2.498, 5.81], [-1.553, 5.575, 5.843], [1.554, 4.985, 7.624], [-1.552, 4.985, 7.624], [-1.552, 3.086, 7.624], [1.554, 3.086, 7.624], [0.001, 7.457, 8.471], [0.001, 2.484, 8.471], [0.0, 0.595, 8.542], [0.0, 5.569, 8.542], [0.002, 3.103, 10.304], [0.002, 8.076, 10.304], [0.002, 9.966, 10.342], [0.002, 4.992, 10.342], [-1.551, 7.417, 11.064], [1.555, 7.417, 11.064], [1.553, 5.584, 11.208], [-1.552, 5.584, 11.208], [-1.55, 7.452, 12.855], [1.556, 7.452, 12.856], [-0.001, 4.623, 12.855], [-0.002, 9.597, 12.855], [-1.553, 5.543, 13.359], [1.553, 5.543, 13.36], [0.001, 8.051, 13.752], [0.001, 3.078, 13.752], [0.0, 6.267, 14.25], [0.0, 1.294, 14.25], [-1.553, 3.912, 14.361], [1.553, 3.912, 14.361], [1.554, 5.526, 15.496], [-1.552, 5.526, 15.496], [0.003, 8.013, 15.589], [0.003, 3.039, 15.589], [0.002, 1.308, 16.228], [-1.551, 3.83, 16.274], [1.555, 3.83, 16.274], [0.002, 6.281, 16.228], [-1.55, 7.062, 16.976], [0.003, 4.584, 16.997], [0.003, 9.557, 16.997], [1.556, 7.062, 16.976], [0.008, 1.274, 18.161], [-1.545, 3.763, 18.186], [1.561, 3.763, 18.186], [0.008, 6.248, 18.161], [1.561, 7.016, 18.904], [0.008, 9.511, 18.913], [0.008, 4.537, 18.913], [-1.545, 7.016, 18.904], [0.009, 2.812, 19.632], [-1.544, 5.3, 19.656], [1.562, 5.3, 19.656], [0.009, 7.786, 19.632], [1.566, 6.973, 20.822], [0.014, 9.466, 20.842], [0.014, 4.492, 20.842], [-1.54, 6.973, 20.822], [0.013, 7.734, 21.547], [1.567, 5.277, 21.584], [-1.539, 5.277, 21.584], [0.013, 2.761, 21.547]]}, "structure_relaxed_in_r2scan": {"lattice_angstrom": [[3.106, 4.974, 0.0], [-3.106, 4.974, 0.0], [0.006, 3.031, 37.788]], "species": ["H", "H", "H", "H", "H", "H", "H", "H", "Ti", "Ti", "Ti", "Ti", "H", "H", "H", "H", "N", "N", "Al", "Al", "N", "N", "Al", "Al", "N", "N", "Al", "Al", "N", "N", "Al", "Al", "Al", "N", "Al", "N", "Al", "N", "Al", "N", "Al", "N", "Al", "N", "Al", "N", "Al", "N", "Al", "N", "Al", "N", "Al", "N", "Al", "N", "Al", "N", "Al", "N", "Al", "N", "Al", "N", "Al", "N", "Al", "N", "Al", "N", "Al", "N", "Al", "Al", "N", "N", "Al", "Al", "N", "N", "N", "N", "Al", "Al", "Al", "Al", "N", "N", "H", "H", "H", "H", "Ti", "Ti", "Ti", "Ti", "H", "H", "H", "H", "H", "H", "H", "H", "Ti", "Ti", "Ti", "Ti", "H", "H", "H", "H", "H", "H", "H", "H", "Ti", "Ti", "Ti", "Ti", "H", "H", "H", "H", "H", "H", "H", "H", "Ti", "Ti", "Ti", "Ti"], "cartesian_positions_angstrom": [[1.552, 5.582, -15.472], [-1.554, 5.582, -15.472], [-0.001, 8.07, -15.42], [-0.001, 3.096, -15.42], [-0.0, 4.751, -14.268], [-0.0, 9.724, -14.268], [1.552, 7.352, -14.125], [-1.553, 7.352, -14.125], [1.553, 5.588, -13.62], [-1.553, 5.588, -13.62], [-0.0, 3.104, -13.277], [-0.0, 8.077, -13.277], [-1.553, 4.032, -12.744], [1.553, 4.032, -12.744], [-0.0, 6.239, -12.729], [-0.0, 1.266, -12.729], [-0.0, 3.107, -11.14], [-0.0, 8.081, -11.14], [-0.0, 4.949, -11.148], [-0.0, 9.923, -11.148], [1.553, 5.591, -10.326], [-1.553, 5.591, -10.326], [-1.553, 7.481, -10.327], [1.553, 7.481, -10.327], [1.553, 3.084, -8.512], [-1.553, 3.084, -8.512], [1.553, 4.976, -8.512], [-1.553, 4.976, -8.512], [-0.0, 5.573, -7.628], [-0.0, 0.599, -7.628], [-0.0, 2.501, -7.623], [-0.0, 7.474, -7.623], [-0.0, 4.985, -5.827], [-0.0, 3.087, -5.828], [-0.0, 0.012, -5.827], [-0.0, 8.061, -5.828], [-1.553, 2.501, -4.931], [1.553, 5.576, -4.931], [1.553, 2.501, -4.931], [-1.553, 5.576, -4.931], [1.553, 4.988, -3.138], [1.553, 3.089, -3.138], [-1.553, 4.988, -3.138], [-1.553, 3.089, -3.138], [0.0, 2.501, -2.242], [0.0, 0.602, -2.242], [0.0, 7.475, -2.242], [0.0, 5.576, -2.242], [0.0, 0.014, -0.448], [0.0, 8.062, -0.448], [0.0, 4.988, -0.448], [0.0, 3.089, -0.448], [1.553, 2.501, 0.448], [-1.553, 5.576, 0.448], [-1.553, 2.501, 0.448], [1.553, 5.576, 0.448], [-1.553, 4.988, 2.242], [-1.553, 3.089, 2.242], [1.553, 4.988, 2.242], [1.553, 3.089, 2.242], [0.0, 7.475, 3.138], [0.0, 5.576, 3.138], [0.0, 2.501, 3.138], [0.0, 0.602, 3.138], [0.0, 4.988, 4.931], [0.0, 3.089, 4.931], [0.0, 0.014, 4.931], [0.0, 8.062, 4.931], [-1.553, 2.497, 5.822], [1.553, 5.573, 5.831], [1.553, 2.497, 5.822], [-1.553, 5.573, 5.831], [1.553, 4.982, 7.626], [-1.553, 4.982, 7.626], [-1.553, 3.081, 7.622], [1.553, 3.081, 7.622], [0.0, 7.455, 8.496], [0.0, 2.482, 8.496], [0.0, 0.589, 8.521], [0.0, 5.563, 8.521], [0.0, 3.09, 10.307], [0.0, 8.063, 10.307], [0.001, 9.955, 10.344], [0.001, 4.982, 10.344], [-1.552, 7.411, 11.104], [1.553, 7.411, 11.104], [1.554, 5.578, 11.162], [-1.552, 5.578, 11.162], [-1.552, 7.435, 12.868], [1.554, 7.435, 12.868], [0.001, 4.594, 12.831], [0.001, 9.568, 12.831], [-1.552, 5.546, 13.319], [1.554, 5.546, 13.319], [0.001, 8.034, 13.784], [0.001, 3.061, 13.784], [0.002, 6.247, 14.22], [0.002, 1.274, 14.22], [-1.551, 3.915, 14.355], [1.554, 3.915, 14.355], [1.556, 5.518, 15.527], [-1.55, 5.518, 15.527], [0.003, 8.007, 15.609], [0.003, 3.033, 15.609], [0.003, 1.297, 16.262], [-1.55, 3.839, 16.309], [1.556, 3.839, 16.309], [0.003, 6.271, 16.262], [-1.55, 7.074, 16.994], [0.003, 4.592, 17.021], [0.003, 9.566, 17.021], [1.556, 7.074, 16.994], [0.004, 1.317, 18.21], [-1.549, 3.794, 18.231], [1.557, 3.794, 18.231], [0.004, 6.29, 18.21], [1.557, 7.053, 18.948], [0.004, 9.561, 18.951], [0.004, 4.587, 18.951], [-1.549, 7.053, 18.948], [0.004, 2.872, 19.67], [-1.549, 5.351, 19.685], [1.557, 5.351, 19.685], [0.004, 7.846, 19.67], [1.558, 7.054, 20.882], [0.005, 9.541, 20.904], [0.005, 4.567, 20.904], [-1.548, 7.054, 20.882], [0.005, 7.814, 21.602], [1.558, 5.365, 21.631], [-1.548, 5.365, 21.631], [0.005, 2.84, 21.602]]}}], "notes_on_the_results": {"notes": ["the learned potential has this contact's own cell up to 6% from r²SCAN's, so its choice of cells, and the strain energy that the interface energy rests on, are less sure"]}, "run_times": ["structure search with the learned potential PET-MAD, 2 runs (132 to 260 atoms): 1,235 to 2,191 s each on 16 vCPUs (AMD EPYC).", "r²SCAN relaxation in our DFT code (132 atoms): 315 s on 16 vCPUs (Intel Xeon).", "r²SCAN single point in our DFT code (132 atoms): 692 s on 16 vCPUs (Intel Xeon)."]}